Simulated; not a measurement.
{"formula": "RbYI4", "space_group": "C2/c", "property": "electric field gradients and quadrupole couplings", "method": {"name": "r²SCAN+rVV10", "program": "dft", "known_error": "In our tests on 74 crystals, 83 quadrupole couplings of various elements lay typically 10% from the measured ones, and within 25% four times in five, though small ones can be far off."}, "notes": ["The gradients are for atoms at rest. Vzz is the tensor's principal value of largest size. A coupling is the size of eQVzz/h, for the isotope's tabulated quadrupole moment Q (Stone, IAEA, INDC(NDS)-0833, 2021). A site's number counts its element's sites in the structure's order.", "Spin–orbit coupling is left out, which can move the gradients at and beside I. In our tests it moved some heavy elements' by next to nothing, and Bi's in Bi₂Se₃ by over half.", "The remaining notes are on the crystal's structure and ground state.", "The gap of a halide in r²SCAN+rVV10 is typically 25 to 35% too narrow, by our tests.", "With spin–orbit coupling a gap in r²SCAN+rVV10 is usually too narrow, so it needn't be nearer the real one than the gap without."], "caution": "Some of these results are doubtful; see the notes after them.", "structure": {"cell": {"a": 11.328, "b": 16.522, "c": 7.68, "beta": 112.72}, "sites": [["Rb", "4e", 0, 0.2605, 0.25], ["Y", "4e", 0, 0.9288, 0.25], ["I", "8f", 0.1612, 0.0644, 0.1744], ["I", "8f", 0.181, 0.1937, 0.7207]], "relaxed_in": "r²SCAN+rVV10", "starting_structure": "a calculated one from the Alexandria database"}, "values": {"sites": {"Rb": {"Vzz_1e21_V_per_m2": 2.85, "asymmetry": 0.91, "isotope": "87Rb", "quadrupole_coupling_size_MHz": 9.21, "highest_NQR_line_MHz": 5.21}, "Y": {"Vzz_1e21_V_per_m2": 2.17, "asymmetry": 0.34}, "I1": {"Vzz_1e21_V_per_m2": -14.1, "asymmetry": 0.28, "Vzz_axis": "at 89° to its shortest bond (to Y)", "isotope": "127I", "quadrupole_coupling_size_MHz": 234, "highest_NQR_line_MHz": 69.1}, "I2": {"Vzz_1e21_V_per_m2": 14.9, "asymmetry": 0.37, "Vzz_axis": "towards a neighbouring Y", "isotope": "127I", "quadrupole_coupling_size_MHz": 247, "highest_NQR_line_MHz": 72.3}}}, "ground_state": {"method": "r²SCAN+rVV10", "program": "dft", "energy_above_hull_meV_per_atom": 61, "magnetic_order": "none"}, "notes_on_the_results": {"notes": ["By Löwdin's projections, I1's p orbital along the axis of Vzz holds 1.87 electrons, and the two across it 1.76 each on average; I2's p orbital along the axis of Vzz holds 1.76 electrons, and the two across it 1.88 each on average. These counts move charge from anions to cations, so they compare only between sites with like neighbours, and to about 0.03 electron. In our tests an imbalance of under 0.2 electron followed the gradient poorly.", "Where the asymmetry is near 1, Vzz's sign and axis say little."]}, "run_times": {"this_property": ["r²SCAN+rVV10 single point with electric field gradients (12 atoms, 60 k-points): 33 s on 16 vCPUs (Intel Xeon).", "r²SCAN+rVV10 single point (12 atoms, 60 k-points): 33 s on 16 vCPUs (Intel Xeon).", "Together these used 18 vCPU-minutes."]}}